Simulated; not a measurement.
{"series": "Substitutional Al at the 90° Shockley partial (single period) in diamond-cubic elements", "what_changes": "the host", "about": "These values are gathered from the members' own records, and the series may have further members that aren't given here. A pair of members is compared in the methods that have both. The methods disagree on it if two put it in opposite orders, each by more than any stated margin, and it's otherwise too close to tell if one is within that margin. Signs are counted likewise. A percentage is null where the mean size is within the margin. Agreement between methods doesn't show that they're right.", "quantities": [{"quantity": "the binding energy at the best place found, with the Fermi level at mid-gap unless a note says otherwise, in eV (positive for attraction)", "methods_and_checks": ["Plane-wave PAW DFT, on periodic arrays of dislocations 1 to 4 nm apart. r²SCAN relaxed the structures, and the other methods are single points. This kind of calculation missed its small check against measurements. In Si, r²SCAN binds neutral O 44% and neutral B 90% more strongly than measured, and neutral Au 53% more weakly, though measurements average over sites. A weaker check of sites, mostly against images of nitride alloys, passed with 9 of 10: in eight cases in GaN, AlN and diamond (four from one experiment) r²SCAN puts the solute on the observed side of the core, as its size alone would, and in GaN it picks the dislocation that gathers more Al, but not the one that gathers more Mg. Binding energies in other hosts, and the charge levels, are unchecked."], "members": [{"member": "Si", "note": "Its charge is −1 at the core and −1 in the perfect crystal.", "r²SCAN": 0.47, "HSE06": 0.48, "dielectric-dependent r²SCAN hybrid": 0.48}, {"member": "Ge", "note": "Its charge is −1 at the core and −1 in the perfect crystal. Its record lists doubts.", "r²SCAN": 0.3, "HSE06": 0.32, "dielectric-dependent r²SCAN hybrid": 0.31}], "agreement": {"margin": 0.03, "all methods": {"on_each_member's_sign": {"agree": 2, "disagree": 0}, "on_each_pair's_order": {"agree": 1, "disagree": 0}}, "HSE06 against r²SCAN": {"on_each_member's_sign": {"agree": 2, "disagree": 0}, "on_each_pair's_order": {"agree": 1, "disagree": 0}, "mean_difference": 0.015, "mean_absolute_difference_as_percent_of_the_mean_size": 3.9, "mean_absolute_difference_in_changes_between_members_as_percent_of_their_mean_size": 5.9}, "dielectric-dependent r²SCAN hybrid against r²SCAN": {"on_each_member's_sign": {"agree": 2, "disagree": 0}, "on_each_pair's_order": {"agree": 1, "disagree": 0}, "mean_difference": 0.01, "mean_absolute_difference_as_percent_of_the_mean_size": 2.6, "mean_absolute_difference_in_changes_between_members_as_percent_of_their_mean_size": 0.0}}}]}